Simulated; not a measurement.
{"formula": "Ca2MgSb2", "space_group": "Cmc2_1", "property": "piezoelectric response", "method": {"name": "r²SCAN+rVV10, from the Berry phases and stresses of strained cells, the Born charges and the vibrations at Γ, at 0 K, with the response to a field in r²SCAN", "program": "dft", "known_error": "In our tests of r²SCAN on three crystals like wurtzite, d₃₃ was 2 to 20% from the measured one, and a soft crystal's coefficients, or those whose electrons' and atoms' parts largely cancel, can be much further off."}, "notes": ["The coefficients are the independent ones of one domain, in Voigt's notation, with x along a and y in the plane of a and b. e is for a held strain, and d for a free crystal. Both change sign in the inverted crystal.", "The values leave out spin–orbit coupling.", "The remaining notes are on the crystal's structure and ground state.", "Without spin–orbit coupling, a narrow gap in r²SCAN+rVV10 of a compound of Sb, Te, Hg or Tl can be too wide as well as too narrow.", "With spin–orbit coupling a gap in r²SCAN+rVV10 is usually too narrow, so it needn't be nearer the real one than the gap without."], "structure": {"cell": {"a": 4.631, "b": 17.309, "c": 7.39}, "sites": [["Ca", "4a", 0, 0.0254, 0], ["Ca", "4a", 0, 0.1987, 0.3209], ["Mg", "4a", 0, 0.4013, 0.1663], ["Sb", "4a", 0, 0.177, 0.767], ["Sb", "4a", 0, 0.4349, 0.7834]], "relaxed_in": "r²SCAN+rVV10", "starting_structure": "a calculated one from the Open Quantum Materials Database"}, "values": {"largest_longitudinal_e_C_per_m2": 0.93, "largest_longitudinal_d_pC_per_N": 48.0, "largest_shear_d_pC_per_N": 54.6, "size_of_hydrostatic_d_pC_per_N": 22.4, "largest_longitudinal_g_mV_m_per_N": 215, "largest_thickness_coupling_k2_percent": 13.7, "largest_shear_thickness_coupling_k2_percent": 19.0, "largest_clamped_film_e31f_C_per_m2": 1.21, "largest_harvesting_figure_GPa": 7.5, "e_C_per_m2": {"e15": 0.01, "e24": -0.15, "e31": 0.19, "e32": -0.53, "e33": 0.93}, "d_pC_per_N": {"d15": 0.3, "d24": -7.3, "d31": -4.6, "d32": -21.0, "d33": 48.0}, "elastic_constants_GPa": {"C11": 96.2, "C12": 32.3, "C13": 27.3, "C22": 71.6, "C23": 23.3, "C33": 32.2, "C44": 20.5, "C55": 33.3, "C66": 36.5}}, "ground_state": {"method": "r²SCAN+rVV10", "program": "dft", "energy_above_hull_meV_per_atom": 0, "magnetic_order": "none"}, "notes_on_the_results": {"notes": ["The longitudinal e is largest in size along c, at +0.93 C/m². Of that, +0.09 comes from the electrons with the atoms held, and +0.84 from the atoms' shifts, to which the vibration at 80 cm⁻¹ (78% Sb and 19% Ca, by kinetic energy) gives +0.75.", "A plate's most nearly longitudinal thickness vibration has a coupling k² of up to 13.7%, with the plate's normal along c. Along it, the static permittivity with the cell held is 19.0, and the stiffness against stretching is 32 GPa. A shear thickness vibration's k² is up to 19.0%, with the normal along (x, y, z) = (0.00, 0.50, 0.86). Its motion is along (x, y, z) = (0.00, −0.69, 0.73), with an e of 0.68 C/m² in size and a stiffness at zero field of 12.2 GPa. The static permittivity along that normal is 18.3.", "In a film that its substrate holds in the plane, the transverse coefficient e₃₁,f, which is the charge on its faces for a stretch in the plane, is up to 1.21 C/m² in size, with the film's normal along c. With that normal, e₃₁,f is −1.21 C/m² for a stretch along (x, y, z) = (0.00, 1.00, 0.00), against −0.60 for one across that. Of the −1.21, −0.02 comes from the electrons with the atoms held, and −1.19 from the atoms' shifts, to which the vibration at 80 cm⁻¹ (78% Sb and 19% Ca, by kinetic energy) gives −0.69. The harvesting figure e₃₁,f²/ε is up to 7.5 GPa, with the normal along c, where the film's relative permittivity is 22.0.", "In size, the largest longitudinal d is 48.0 pC/N, along c. The largest voltage coefficient g of a plate with electrodes on its faces, which is d over the free crystal's permittivity, both along its normal, is 215 mV m/N, along c. The largest shear coefficient of any cut is 54.6 pC/N in size, with the field along (x, y, z) = (0.00, 0.56, 0.83), and the shear in a plane that contains the field. The hydrostatic coefficient, which is the polarisation that an equal pressure on all sides gives, is 22.4 pC/N in size. For a field along the polar axis, in whichever sense gives the larger result, the least of the three principal strain coefficients is −21.0 pC/N."]}, "run_times": {"this_property": ["r²SCAN+rVV10 finite-difference Γ-point phonons with their ground state (10 atoms, 120 k-points): 2.1 min on 16 vCPUs (AMD EPYC).", "r²SCAN DFPT permittivity and Born charges with their ground state (10 atoms, 120 k-points, 630-point k-mesh for the density and further k-points of its own for the field's response): 2.0 min on 16 vCPUs (AMD EPYC).", "r²SCAN+rVV10 single point with Berry-phase polarisation, 7 runs (10 atoms, 245 k-points): 12 to 21 s each on 16 vCPUs (AMD EPYC), summing to 1.9 min.", "Together these used 95 vCPU-minutes."]}}